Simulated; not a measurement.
{"formula": "KTaO3", "space_group": "Pm-3m", "property": "sound speeds, the Debye temperature, and rough estimates of the thermal conductivity", "method": {"name": "Christoffel's equation for sound, starting from the crystal as relaxed in revPBE+D3", "program": "dft", "run_in": "revPBE+D3", "by_quantity": ["Debye temperature, longitudinal speed of sound, transverse speed of sound: revPBE+D3, from the elastic constants"], "in_general": "The elastic constants, from strained cells in the ground state's own method, give the speeds and the Debye temperature. Cahill's model gives the conductivity of a glass, and Slack's formula a rough one for the crystal, with no scattering calculated and the anharmonicity guessed from Poisson's ratio. In our test on 51 measured crystals, with r²SCAN's elastic constants, Slack's was typically off by a factor of 2.6, either way. The ground state's own program gives the stresses. Our own scripts fit the elastic constants to them, and apply the published formulas."}, "structure": {"cell": {"a": 4.007}, "sites": [["K", "1a", 0, 0, 0], ["Ta", "1b", 0.5, 0.5, 0.5], ["O", "3c", 0, 0.5, 0.5]], "relaxed_in": "revPBE+D3", "starting_structure": "a measured one from the Crystallography Open Database"}, "values": {"longitudinal_sound_speed_of_a_polycrystal_in_km/s": 7.21, "shear_sound_speed_of_a_polycrystal_in_km/s": 4.27, "Debye_mean_of_the_sound_speeds_in_km/s": 4.69, "highest_sound_speed_in_any_direction_in_km/s": 7.89, "lowest_sound_speed_in_any_direction_in_km/s": 3.79, "acoustic_impedance_of_a_polycrystal_in_MRayl": 49.9, "Debye_temperature_from_the_elastic_constants_in_K": 596, "least_lattice_thermal_conductivity_at_300_K_by_Cahill's_model_in_W/(m_K)": 1.28, "lattice_thermal_conductivity_at_300_K_by_Slack's_formula_in_W/(m_K)": 50.0}, "notes_on_the_results": {"notes": ["Sound, from the elastic constants by the DFT code's revPBE+D3: in a polycrystal 7.21 km/s lengthwise and 4.27 in shear, from a bulk modulus of 191 GPa, a shear modulus of 126 GPa and a density of 6.92 g/cm³. Its acoustic impedance is 49.9 MRayl.", "The three waves' speeds in km/s are 7.89, 3.79 and 3.79 along a. Over all directions they range from 3.79 to 7.89.", "Debye temperature: 596 K, from a mean speed of 4.69 km/s, which is over the single crystal's directions and weights the slowest waves most.", "Cahill's model gives 1.28 W/(m K) at 300 K for the conductivity that its lattice would have as a glass, which is roughly the least that it could have.", "Slack's formula gives 50 W/(m K) at 300 K, for 5 atoms in the primitive cell and a Grüneisen parameter of 1.40, which is only guessed from Poisson's ratio, 0.23. No scattering of phonons was calculated."]}, "run_times": {"this_calculation": ["revPBE+D3 relaxation in a fixed cell for the elastic constants, 2 runs (5 atoms, 7×7×7 k-mesh, 1 step): 2 to 3 s each on 4 vCPUs."]}}